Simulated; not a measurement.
{"formula": "C18H14I2N2O2", "space_group": "P-1", "property": "relaxed structure and formation energy", "method": {"name": "r²SCAN+rVV10", "program": "dft", "known_error": "On molecular and organic crystals with hydrogen in our tests, none with a Hubbard U, it put 14 formation energies 0.1 eV per atom below their measured enthalpies, and made volumes 5% too small, on average. Its competing phases and elements may have used any of our builds. Put on one zero, their energies agreed within 0.13 meV per atom in nine of ten, but about one magnetic run in fifty ended in another state."}, "notes": ["The values with spin–orbit coupling rest on a further run, with no atom moved. All the others leave it out.", "The hull is built from a list of measured and predicted phases of these elements, in the same method. Most of those were relaxed by a learned potential and then loosely by DFT, which in a few left the potential's cell as it was.", "The formation energy leaves out zero-point energy, which matters with so much hydrogen.", "The cohesive energy is relative to free atoms, and not to free molecules.", "An organic compound can lie far above the hull and still keep, since its bonds change only over high barriers.", "The groups are judged by their atoms' distances, and leave out bonds to metals.", "A label such as C1 counts that element's sites, in the structure's order.", "The formation energy is relative to graphite, H₂ molecules, O₂ molecules, N₂ molecules and solid I₂.", "Our list of phases has no other structure of this formula, so none was compared."], "caution": "Some of these results are doubtful; see the notes after them.", "structure": {"cell": {"a": 9.167, "b": 10.327, "c": 10.818, "alpha": 73, "beta": 69.93, "gamma": 64.32}, "sites": [["C", "2i", 0.0052, 0.2541, 0.2273], ["C", "2i", 0.0275, 0.6186, 0.7293], ["C", "2i", 0.0639, 0.4686, 0.1898], ["C", "2i", 0.0726, 0.8554, 0.2052], ["C", "2i", 0.1108, 0.8853, 0.3047], ["C", "2i", 0.1274, 0.217, 0.1116], ["C", "2i", 0.1532, 0.5827, 0.606], ["C", "2i", 0.183, 0.4233, 0.0759], ["C", "2i", 0.183, 0.4733, 0.546], ["C", "2i", 0.1986, 0.8046, 0.0926], ["C", "2i", 0.2732, 0.8688, 0.2925], ["C", "2i", 0.3156, 0.4296, 0.4281], ["C", "2i", 0.3314, 0.3128, 0.3773], ["C", "2i", 0.3619, 0.7877, 0.0828], ["C", "2i", 0.4022, 0.8187, 0.1816], ["C", "2i", 0.4354, 0.4935, 0.3631], ["C", "2i", 0.4404, 0.5598, 0.7462], ["C", "2i", 0.461, 0.266, 0.2682], ["H", "2i", 0.0129, 0.9232, 0.3916], ["H", "2i", 0.043, 0.5709, 0.2138], ["H", "2i", 0.0643, 0.8158, 0.7158], ["H", "2i", 0.1065, 0.4072, 0.5885], ["H", "2i", 0.1547, 0.1188, 0.0763], ["H", "2i", 0.2265, 0.6515, 0.5621], ["H", "2i", 0.2561, 0.4888, 0.0135], ["H", "2i", 0.2614, 0.7395, 0.9238], ["H", "2i", 0.244, 0.2575, 0.4242], ["H", "2i", 0.3579, 0.241, 0.9084], ["H", "2i", 0.3468, 0.5111, 0.7968], ["H", "2i", 0.434, 0.5833, 0.3964], ["H", "2i", 0.4605, 0.747, -0.0027], ["H", "2i", 0.4753, 0.1742, 0.2293], ["O", "2i", 0.1599, 0.7731, -0.0005], ["O", "2i", 0.4422, 0.2013, 0.824], ["N", "2i", 0.2165, 0.2993, 0.037], ["N", "2i", 0.4256, 0.6718, 0.7942], ["I", "2i", 0.175, 0.1138, 0.7763], ["I", "2i", 0.3281, 0.9189, 0.4418]], "relaxed_in": "r²SCAN+rVV10", "before_relaxation": {"source": "a measured one from the Crystallography Open Database", "space_group": "P-1", "cell": {"a": 9.218, "b": 10.618, "c": 11.037, "alpha": 75.67, "beta": 70.31, "gamma": 64.89}, "sites": [["C", "2i", 0.011, 0.2565, 0.2315], ["C", "2i", 0.0264, 0.6181, 0.7282], ["C", "2i", 0.0574, 0.4658, 0.191], ["C", "2i", 0.0792, 0.8556, 0.2037], ["C", "2i", 0.1166, 0.8853, 0.3014], ["C", "2i", 0.1296, 0.2183, 0.1179], ["C", "2i", 0.1507, 0.5783, 0.6046], ["C", "2i", 0.1746, 0.4197, 0.0782], ["C", "2i", 0.1872, 0.4689, 0.5499], ["C", "2i", 0.2042, 0.8064, 0.093], ["C", "2i", 0.2766, 0.8695, 0.2906], ["C", "2i", 0.3157, 0.4248, 0.4298], ["C", "2i", 0.3357, 0.3073, 0.384], ["C", "2i", 0.3648, 0.7911, 0.0835], ["C", "2i", 0.4039, 0.821, 0.1809], ["C", "2i", 0.4255, 0.4921, 0.3606], ["C", "2i", 0.4532, 0.5607, 0.7485], ["C", "2i", 0.461, 0.2623, 0.2736], ["H", "2i", 0.0331, 0.9165, 0.3755], ["H", "2i", 0.0349, 0.5527, 0.2126], ["H", "2i", 0.0441, 0.8026, 0.7187], ["H", "2i", 0.1254, 0.4129, 0.5914], ["H", "2i", 0.153, 0.1325, 0.0936], ["H", "2i", 0.2088, 0.6369, 0.5613], ["H", "2i", 0.23, 0.4774, 0.0253], ["H", "2i", 0.2481, 0.7481, 0.9403], ["H", "2i", 0.2656, 0.2586, 0.4269], ["H", "2i", 0.3777, 0.2249, 0.8937], ["H", "2i", 0.3808, 0.5146, 0.7934], ["H", "2i", 0.4172, 0.5719, 0.3875], ["H", "2i", 0.4486, 0.7597, 0.0095], ["H", "2i", 0.4723, 0.1827, 0.2445], ["O", "2i", 0.165, 0.7738, 0.0005], ["O", "2i", 0.4407, 0.1965, 0.8249], ["N", "2i", 0.2124, 0.2966, 0.0411], ["N", "2i", 0.434, 0.6742, 0.7932], ["I", "2i", 0.1659, 0.1155, 0.7785], ["I", "2i", 0.3305, 0.9151, 0.4407]]}}, "values": {"formation_energy_eV_per_atom": -0.058, "energy_above_hull_meV_per_atom": 285, "cohesive_energy_eV_per_atom": 5.05, "band_gap_eV": 1.73, "gap_is_direct": false, "least_direct_gap_eV": 1.77, "density_g_per_cm3": 2.12, "volume_Å3_per_atom": 11.24, "magnetic_order": "none", "formation_energy_with_spin_orbit_eV_per_atom": -0.057, "band_gap_with_spin_orbit_eV": 1.71, "least_direct_gap_with_spin_orbit_eV": 1.75, "covalent_groups_of_non_metals_per_formula_unit": {"C12H10N2": 1, "C6H4I2O2": 1}, "dimensions_of_bonding": 0, "is_polar": false, "nearest_neighbours_Å": {"H–O": 1.01, "C–H": 1.08, "C–O": 1.33, "C–N": 1.34, "C–C": 1.35, "C–I": 2.1}, "neighbours": {"C1, C3, C5, C7, C9, C13, C14 and C16": "1 H at 1.08 to 1.09 Å and 2 C at 1.35 to 1.45 Å (C–C–C 119 to 126°)", "C2 and C12": "3 C at 1.40 to 1.45 Å", "C4 and C11": "2 C at 1.39 to 1.41 Å (120 to 121° apart) and 1 I at 2.10 Å", "C6, C8, C17 and C18": "1 H at 1.08 to 1.09 Å, 1 N at 1.34 Å and 1 C at 1.38 Å (N–C–C 122 to 124°)", "C10 and C15": "1 O at 1.33 to 1.34 Å and 2 C at 1.40 to 1.41 Å", "H1, H2, H3, H4, H5, H6, H7, H9, H11, H12, H13 and H14": "1 C at 1.08 to 1.09 Å", "H8 and H10": "1 O at 1.01 to 1.03 Å, facing 1 N at 1.60 to 1.71 Å (O–H···N 175°)", "O1 and O2": "1 H at 1.01 to 1.03 Å and 1 C at 1.33 to 1.34 Å", "N1 and N2": "2 C at 1.34 Å (117 to 118° apart)", "I1 and I2": "1 C at 2.10 Å"}, "lowest_mixture_of_other_formulas": [{"formula": "C", "share_of_atoms": 0.461}, {"formula": "NH4I", "space_group": "P4/nmm", "share_of_atoms": 0.316, "formation_energy_eV_per_atom": -0.499, "structure_is_from": "the Materials Project"}, {"formula": "H2O", "space_group": "R-3", "share_of_atoms": 0.158, "formation_energy_eV_per_atom": -1.067, "structure_is_from": "the Materials Project"}, {"formula": "CH4", "space_group": "I-43m", "share_of_atoms": 0.066, "formation_energy_eV_per_atom": -0.258, "structure_is_from": "the Materials Project"}], "energy_above_that_mixture_meV_per_atom": 285}, "measured": ["Measured at 298 K: a = 9.218 Å, b = 10.618 Å, c = 11.037 Å, α = 75.67°, β = 70.31° and γ = 64.89° (Rupasinghe et al., Journal of the American Chemical Society, 2015; COD 4129535). The relaxed volume is 6.5% smaller. In the measured cell, the relaxed fractional coordinates put every atom but H within 0.14 Å of its measured place, and every H within 0.32 Å. A measured place of H is often rough, above all where it was found with X-rays, which hardly see H and put it too near the atom that it is bonded to."], "notes_on_the_results": {"notes": ["DFT reaches this structure both by itself and after a learned potential has taken the relaxation's first steps. No distortion of lower symmetry was looked for, except any that an order of spins or orbitals brings, so the crystal may be unstable against one.", "Its volume ends 7% smaller than in the measured structure from which it began. The calculation leaves out thermal and zero-point expansion.", "The strongest bonds, judged by their lengths, form separate C₁₂H₁₀N₂ and C₆H₄O₂I₂ groups, and the shortest contact between those is H–N at 1.60 Å. Between atoms other than H it is O–N at 2.62 Å.", "No moments survive from a start with parallel spins.", "The band gap is indirect, from the zone-boundary point k = (0, 0.5, 0) to the zone-boundary point k = (0.5, 0, 0.5). The least direct gap lies at the zone-boundary point k = (0, 0.5, 0). Here k is in the reciprocal axes of the conventional cell.", "In our tests on crystals of molecules, so narrow a gap in r²SCAN+rVV10 was typically 25 to 40% narrower than HSE06's, which may itself be too narrow."]}, "run_times": {"relaxation_and_ground_state": ["The learned potential PET-MAD, first guess at the structure, which DFT may not use (76 atoms): 71 s on 4 vCPUs (Intel Xeon).", "r²SCAN+rVV10 single point, 3 runs (76 atoms, 12 k-points): from 20 s to 41 s (spin-polarised) on 16 vCPUs (Intel Xeon), summing to 99 s.", "r²SCAN+rVV10 relaxation, 4 runs (76 atoms): from 17 s (12 k-points, 2 steps) to 2.4 min (12 k-points, 15 steps) on 16 vCPUs (Intel Xeon), summing to 4.1 min.", "r²SCAN+rVV10 single point with band energies, 2 runs (76 atoms, 12 k-points): 25 s (bands at 30 k-points) and 33 s (bands at 70 k-points) on 16 vCPUs (Intel Xeon).", "r²SCAN+rVV10+SOC single point with band energies (76 atoms, 12 k-points, bands at 13 k-points): 90 s on 16 vCPUs (Intel Xeon).", "Together these used 2.3 vCPU-hours."]}}